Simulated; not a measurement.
{"formula": "Eu2Sc2Ge2O", "space_group": "I4/mmm", "property": "band gap", "method": {"name": "HSE06, without phonons or spin–orbit coupling", "program": "dft", "known_error": "In our tests HSE06 left no gap in two magnets that are measured to have one of about 1 eV or more."}, "notes": ["The calculation keeps the crystal's symmetry, so it could miss a gap that needs orbitals or charges to order, or atoms to pair.", "The remaining notes are on the crystal's structure and ground state.", "r²SCAN can make the volume of a compound of divalent Eu 5% too small. It also binds trivalent Eu too weakly, by about 0.6 eV for each Eu atom beyond its usual error, in our test against measurement.", "r²SCAN can choose the wrong magnetic order in a metal."], "caution": "The crystal's structure or ground state is in some doubt; see the notes after the results.", "values": {"band_gap_eV": 0.0}, "structure": {"cell": {"a": 4.351, "c": 15.887}, "sites": [["Eu", "4e", 0, 0, 0.1712], ["Sc", "4c", 0, 0.5, 0], ["Ge", "4e", 0, 0, 0.3777], ["O", "2a", 0, 0, 0]], "relaxed_in": "r²SCAN", "starting_structure": "a guess, made by putting other elements into another crystal's structure, and relaxing or resizing it with learned potentials"}, "ground_state": {"method": "r²SCAN", "program": "dft", "energy_above_hull_meV_per_atom": 0, "band_gap_eV": 0.0, "magnetic_order": "ferromagnetic", "kind_of_order_is_decided_in_this_method": false}, "notes_on_the_results": {"notes": ["The valence and conduction bands overlap, by at least 0.09 eV.", "It isn't counted as a half-metal in HSE06: the majority spin has a gap of 0.06 eV, but the Fermi level lies at or beyond its lower edge.", "The remaining notes are on the crystal's structure and ground state.", "The magnetic order is undecided, since the lowest states are too close to rank with confidence.", "r²SCAN puts europium's filled 4f states too high, which often closes a gap, and then makes its magnetic order unreliable. In that functional the crystal's electrons nearly fill whole bands, so the real one may well be a semiconductor."]}, "run_times": {"this_property": ["HSE06 single point with band energies, 2 runs (7 atoms, 147 k-points, bands at 14 k-points, spin-polarised): 51 to 65 s each on 16 vCPUs (Intel Xeon).", "PBEsol+U single point, 2 runs (7 atoms, 25 k-points, spin-polarised): 6 to 8 s each on 4 vCPUs (Intel Xeon).", "PBEsol+U search for the lowest filling of the orbitals (7 atoms, 25 k-points, spin-polarised, light settings): 10 s on 4 vCPUs (Intel Xeon).", "Together these used 33 vCPU-minutes."]}}